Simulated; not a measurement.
{"formula": "Rb2LiPdBr6", "space_group": "R-3m", "property": "plasma frequency and Fermi velocity", "method": {"name": "r²SCAN+rVV10", "program": "The DFT code and BoltzTraP2 26.3.1", "known_error": "In our tests on 28 metals, its plasma frequencies missed the measured ones by 13% in the median and were mostly too high, most of all in the magnets Fe and FeSn, at 1.7 and 2.6 times the measured."}, "notes": ["BoltzTraP2 interpolated the bands from 290 irreducible k-points. The sums over the Fermi surface are at 300 K, without spin–orbit coupling. The plasma frequency is Drude's, unscreened. All electrons are taken to have one mean free path λ, which isn't calculated. Correlations that make electrons heavier are left out.", "These are the figures of the magnetic order that is given, and can change much with that order.", "The remaining notes are on the crystal's structure and ground state.", "Without a U, r²SCAN+rVV10 can turn an insulating oxide or halide with moments into a metal.", "r²SCAN+rVV10 can give a metal moments that are too large, or that the real one lacks, and can choose the wrong order."], "caution": "Some of these results are doubtful; see the notes after them.", "structure": {"cell": {"a": 7.304, "c": 37.269}, "sites": [["Rb", "6c", 0, 0, 0.1231], ["Rb", "6c", 0, 0, 0.2956], ["Li", "6c", 0, 0, 0.4185], ["Pd", "3a", 0, 0, 0], ["Pd", "3b", 0, 0, 0.5], ["Br", "18h", 0.1659, 0.8341, 0.4606], ["Br", "18h", 0.1641, 0.8359, 0.0399]], "relaxed_in": "r²SCAN+rVV10", "starting_structure": "a calculated one from the Alexandria database"}, "values": {"plasma_frequency_eV": 1.02, "rms_fermi_velocity_1e5_m_per_s": 2.38, "resistivity_times_mean_free_path_1e-16_ohm_m2": 115, "lowest_plasma_frequency_eV": 0.04, "highest_plasma_frequency_eV": 1.25, "resistivity_times_mean_free_path_along_best_axis_1e-16_ohm_m2": 76.5, "resistivity_times_mean_free_path_along_worst_axis_1e-16_ohm_m2": null, "spin_polarisation_of_current_percent": 100}, "ground_state": {"method": "r²SCAN+rVV10", "program": "dft", "energy_above_hull_meV_per_atom": 37, "magnetic_order": "ferromagnetic", "kind_of_order_is_decided_in_this_method": false}, "notes_on_the_results": {"notes": ["The plasma frequency is 1.25 eV in the ab plane and 0.04 along c, with a root mean square of 1.02.", "The resistivity times λ is 76.5 × 10⁻¹⁶ Ω m² in the ab plane and 79000 along c, with a harmonic mean of 115. A product of over 999 isn't given as a value, since it is only rough, and the k-mesh's noise can make it far too low.", "The mean plasma frequency is 1.02 eV for the majority spin and 0.01 eV for the minority spin, which add in squares. In these sums the two spins have 0.20 and 0.00 states per eV and atom. With one relaxation time, the current's spin polarisation is 100%, in favour of the majority spin.", "A plasma frequency under 0.2 eV may be mostly the k-mesh's noise.", "In this method it has few carriers, whose number rests on a slight overlap of the bands, so these figures are only rough.", "The remaining notes are on the crystal's structure and ground state.", "The magnetic order is undecided, since the lowest states are too close to rank with confidence.", "The Pd ions lie on a symmetry axis and, by a rough count from the net moment, may have their d level partly filled. Uniform strains that split it led to no clearly lower state, but no run started from a Jahn–Teller distortion that alternates from ion to ion. So r²SCAN+rVV10 could have missed a gap that needs such a distortion, or an order of the orbitals or charges."]}, "run_times": {"this_property": ["r²SCAN+rVV10 single point with band energies, 7 runs (20 atoms, 196 k-points, spin-polarised): from 41 s (bands at 28 k-points) to 3.4 min (bands at 320 k-points) on 16 vCPUs (Intel Xeon), summing to 12 min.", "BoltzTraP2, band interpolation and Boltzmann transport, 4 runs (20 atoms): from 3 s (6 bands, 28 irreducible k-points) to 6 s (8 bands, 290 irreducible k-points) on 4 vCPUs (Intel Xeon), summing to 16 s.", "Together these used 3.3 vCPU-hours."]}}